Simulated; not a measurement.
{"formula": "Ge2N3H", "space_group": "Cmc2_1", "property": "orbital make-up of the electronic states", "method": {"name": "r²SCAN, with Löwdin's projections of the states", "program": "our DFT code", "known_error": "In our tests on 61 crystals, our DFT code and VASP agreed within 0.05 eV on a centre and 1 point on a share nine times in ten, but another choice of orbitals often changes a share by 10 to 60% of itself, and typically moves a centre by 0.1 eV, or by 0.3 for an early metal's d and 0.7 for a metal's p."}, "notes": ["Our DFT code projects the states on free atoms' orbitals, made orthogonal by Löwdin's method, and our own script averages over energy, so counts and shares are approximate.", "A shell's centre is the mean energy of the middle 80% of its filled states, over all its element's atoms, and its marks are the means around their 10% and 90% points. Its count includes its share of the bonds, so a formally empty shell has one too.", "What a shell has below the lowest energy that is counted, as in the 2s bands of N, O and F, is left out, so its count can be short.", "Energies are from the valence-band top, and states are counted down to −12 eV, or −17 for Ge 4s. A shell may have gaps between its marks, so its centre is a mean and needn't be a level. Weight in a distant band can pull a mark far out, and the centre too.", "The shares of the highest filled and the lowest empty state are means over any states that are degenerate with them. Those within 0.3 eV can differ, since a flatter band nearby can outweigh that state.", "The remaining notes are on the crystal's structure and ground state.", "The gap in r²SCAN is typically 20 to 30% too narrow, by our tests."], "caution": "Some of these results are doubtful; see the notes after them.", "structure": {"cell": {"a": 9.667, "b": 5.655, "c": 5.077}, "sites": [["Ge", "8b", 0.1719, 0.1648, 0], ["N", "4a", 0, 0.2836, 0.0678], ["N", "8b", 0.2021, 0.1286, 0.6462], ["H", "4a", 0, 0.3897, 0.23]], "relaxed_in": "r²SCAN", "starting_structure": "a calculated one, made by putting other elements into a structure from the Materials Project or the Crystallography Open Database and relaxing it with the learned potential PET-OMat"}, "values": {"filled_shells": {"Ge 4s": {"electrons_per_atom": 0.8, "centre_eV": -9.97, "lower_mark_eV": -16.3, "upper_mark_eV": -5.6}, "Ge 4p": {"electrons_per_atom": 1.2, "centre_eV": -4.25, "lower_mark_eV": -6.7, "upper_mark_eV": -1.9}, "N 2p": {"electrons_per_atom": 4.4, "centre_eV": -3.0, "lower_mark_eV": -7.3, "upper_mark_eV": -0.4}, "H 1s": {"electrons_per_atom": 0.4, "centre_eV": -5.61, "lower_mark_eV": -7.8, "upper_mark_eV": -3.3}}, "shares_within_0.3_eV_of_the_valence_band_top_percent": {"N 2p": 95, "Ge 4p": 1, "the rest": 3}, "shares_within_0.3_eV_of_the_conduction_band_bottom_percent": {"Ge 4s": 43, "H 1s": 8, "N 2p": 7, "Ge 4p": 2, "the rest": 40}, "shares_of_the_highest_filled_state_percent": {"N 2p": 96, "Ge 4p": 1, "the rest": 3}, "shares_of_the_lowest_empty_state_percent": {"Ge 4s": 45, "H 1s": 10, "N 2p": 4, "the rest": 42}}, "ground_state": {"method": "r²SCAN", "program": "our DFT code", "energy_above_hull_meV_per_atom": 0, "magnetic_order": "none"}, "notes_on_the_results": {"notes": ["The rest of the states lies in shells that aren't named, such as most elements' outer s, or in no orbital, as between the atoms. At the conduction-band bottom it is so large that the named shells are a poor description."]}, "run_times": {"this_property": ["Our DFT code, r²SCAN single point with density of states (12 atoms, 5×5×5 k-mesh, 1,584-point k-mesh for the density of states): 34 s on 16 vCPUs (Intel Xeon)."]}}